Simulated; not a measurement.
{"formula": "Sr(BrO3)2·H2O", "space_group": "C2/c", "property": "electronic permittivity and Born charges", "method": {"name": "HSE06 perturbation theory, with the ions held, on the structure from r²SCAN", "program": "dft", "known_error": "In our tests of HSE06 on 19 crystals without moments, the electronic permittivity was typically 2% from the measured one, and at worst 35% too low, but no tested crystal was molecular or hydrogen-bonded."}, "notes": ["The indices and the reflectance, at normal incidence, hold well below the gap and above the vibrations, and the polarisability is by Clausius and Mossotti's relation. A single permittivity is a mean over directions, and the single index and the reflectance follow from the mean electronic permittivity. The principal indices are listed lowest first, and the birefringence is their spread.", "Tensors have x along a and y in the plane of a and b, and a Born tensor is that of the atom at its site's listed position, with a row for each direction of the field. An element's sites are numbered in the structure's order.", "The structure's stability wasn't tested in HSE06.", "The remaining notes are on the crystal's structure and ground state.", "The gap in r²SCAN is typically 20 to 30% too narrow, by our tests."], "values": {"electronic_permittivity": 2.81, "refractive_index": 1.68, "principal_refractive_indices": [1.644, 1.648, 1.738], "birefringence": 0.095, "reflectance_below_the_gap": 0.064, "electronic_polarisability_Å3_per_formula_unit": 14.2, "electronic_permittivity_tensor": [[2.75, 0, 0.1], [0, 2.7, 0], [0.1, 0, 2.98]], "born_charges_e": [{"site": "Sr", "mean": 2.78, "tensor": [[2.64, 0, 0.06], [0, 2.86, 0], [0.05, 0, 2.83]]}, {"site": "H", "mean": 0.55, "tensor": [[0.41, -0.04, -0.02], [-0.14, 0.41, 0.35], [-0.15, 0.24, 0.83]]}, {"site": "Br", "mean": 2.59, "tensor": [[2.47, -0.74, 0.32], [-0.69, 2.35, 0.24], [0.41, 0.31, 2.94]]}, {"site": "O1", "mean": -1.1, "tensor": [[-0.93, 0, -0.01], [0, -1.15, 0], [0.11, 0, -1.22]]}, {"site": "O2", "mean": -1.4, "tensor": [[-1.32, -0.77, -0.42], [-0.21, -1.62, -0.26], [-0.18, -0.27, -1.26]]}, {"site": "O3", "mean": -1.28, "tensor": [[-1.09, 0.15, -0.31], [0.01, -0.97, 0.2], [-0.69, 0.56, -1.78]]}, {"site": "O4", "mean": -1.3, "tensor": [[-1.32, 0.12, 0.4], [0.51, -1.03, -0.55], [0.52, -0.23, -1.54]]}]}, "structure": {"cell": {"a": 12.748, "b": 7.612, "c": 8.877, "beta": 132.76}, "sites": [["Sr", "4e", 0, 0.1512, 0.25], ["H", "8f", 0.0331, 0.2511, 0.8645], ["Br", "8f", 0.1931, 0.4748, 0.6978], ["O", "4e", 0, 0.8224, 0.25], ["O", "8f", 0.0953, 0.3407, 0.1051], ["O", "8f", 0.1415, 0.0456, 0.6217], ["O", "8f", 0.1893, 0.4121, 0.5143]], "relaxed_in": "r²SCAN", "starting_structure": "a calculated one from the Materials Project"}, "ground_state": {"method": "r²SCAN", "program": "dft", "energy_above_hull_meV_per_atom": 89, "magnetic_order": "none"}, "run_times": {"this_property": ["HSE06 single point (24 atoms, 2×2×2 k-mesh): 6 s on 16 vCPUs (AMD EPYC).", "HSE06 DFPT permittivity and Born charges with their ground state (24 atoms, 2×2×2 k-mesh, further k-points of its own for the field's response): 59 s on 16 vCPUs (Intel Xeon).", "Together these used 17 vCPU-minutes."]}}